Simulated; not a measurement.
{"formula": "Ti3CoZn2", "space_group": "P4/mmm", "property": "orbital make-up of the electronic states", "method": {"name": "r²SCAN, with Löwdin's projections of the states", "program": "our DFT code", "known_error": "In our tests on 61 crystals, our DFT code and VASP agreed within 0.05 eV on a centre and 1 point on a share nine times in ten, but another choice of orbitals often changes a share by 10 to 60% of itself, and typically moves a centre by 0.1 eV, or by 0.3 for an early metal's d and 0.7 for a metal's p."}, "notes": ["Our DFT code projects the states on free atoms' orbitals, made orthogonal by Löwdin's method, and our own script averages over energy, so counts and shares are approximate.", "A shell's centre is the mean energy of the middle 80% of its filled states, over all its element's atoms, and its marks are the means around their 10% and 90% points. Its count includes its share of the bonds, so a formally empty shell has one too.", "In our tests against measurement (in arXiv:1505.05245 and arXiv:2007.11150), r²SCAN put the d states of Zn and Cd 1.6 to 3.2 eV too high.", "Energies are from the Fermi level, and states are counted down to −12 eV, or −17 for Ti 3d and Zn 3d. A shell may have gaps between its marks, so its centre is a mean and needn't be a level. Weight in a distant band can pull a mark far out, and the centre too.", "Densities of states are of both spins, and are converged to about 5%, except beside narrow peaks and in dips. Those at the Fermi level are averaged over about 0.1 eV, so beside a steep edge they take in its tail.", "The rest of the states lies in shells that aren't named, such as most elements' outer s, or in no orbital, as between the atoms. Most metals' empty p shells aren't projected on, so their neighbours' counts and shares take in part of that weight.", "The remaining notes are on the crystal's structure and ground state.", "r²SCAN puts the magnetic metals Cr, Fe and Co too low in energy beside many of their compounds, so one that has been made can seem unstable, most of all where that element is among its competing phases.", "r²SCAN can give a metal moments that are too large, or that the real one lacks, and can choose the wrong order."], "values": {"filled_shells": {"Ti 3d": {"electrons_per_atom": 3.1, "centre_eV": -1.6, "lower_mark_eV": -4.2, "upper_mark_eV": -0.3}, "Co 3d": {"electrons_per_atom": 7.8, "centre_eV": -2.41, "lower_mark_eV": -3.8, "upper_mark_eV": -1.3}, "Zn 3d": {"electrons_per_atom": 9.9, "centre_eV": -7.27, "lower_mark_eV": -7.5, "upper_mark_eV": -7.0}}, "states_at_the_fermi_level_per_eV_per_atom": 0.5, "mean_states_per_eV_per_atom_in_ranges_from_the_fermi_level": {"−1.5 to 0 eV": 0.88, "−0.3 to 0 eV": 0.69, "0 to 0.3 eV": 0.39, "0 to 1.5 eV": 0.9}, "shares_at_the_fermi_level_percent": {"Ti 3d": 74, "Co 3d": 10, "Zn 3d": 1, "the rest": 15}, "states_at_the_fermi_level_per_eV_per_atom_of_its_element": {"Ti 3d": 0.74, "Co 3d": 0.29, "Zn 3d": 0.009}}, "structure": {"cell": {"a": 3.042, "c": 9.567}, "sites": [["Ti", "1a", 0, 0, 0], ["Ti", "2g", 0, 0, 0.3485], ["Co", "1d", 0.5, 0.5, 0.5], ["Zn", "2h", 0.5, 0.5, 0.1763]], "relaxed_in": "r²SCAN", "starting_structure": "a calculated one from the Alexandria database"}, "ground_state": {"method": "r²SCAN", "program": "our DFT code", "energy_above_hull_meV_per_atom": 30, "magnetic_order": "ferrimagnetic"}, "notes_on_the_results": {"notes": ["Within 1.5 eV of the Fermi level the density of states, per eV and atom and averaged over about 0.1 eV, is highest (1.81) at the upper end of that range. Within 1.5 eV of the Fermi level it is lowest (0.36) at +0.25 eV."]}, "run_times": {"this_property": ["Our DFT code, r²SCAN single point with density of states (6 atoms, 576 k-points, 3,388-point k-mesh for the density of states, spin-polarised): 23 s on 16 vCPUs (AMD EPYC)."]}}